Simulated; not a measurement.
{"formula": "KDySiSe4", "space_group": "P2_1", "property": "electric field gradients and quadrupole couplings", "method": {"name": "r²SCAN+rVV10", "program": "our DFT code", "known_error": "In our tests on 74 crystals, 83 quadrupole couplings of various elements lay typically 10% from the measured ones, and within 25% four times in five, though small ones can be far off."}, "notes": ["The gradients are for atoms at rest. Vzz is the tensor's principal value of largest size. A coupling is the size of eQVzz/h, for the isotope's tabulated quadrupole moment Q (Stone, IAEA, INDC(NDS)-0833, 2021). A site's number counts its element's sites in the structure's order.", "Any hyperfine field from the 4f moments of Dy is left out.", "The remaining notes are on the crystal's structure and ground state.", "Dy is calculated as trivalent, with its 4f electrons held in the core, so their moment and levels are left out. Its PAW file is pslibrary's, regenerated with an added f projector that was set by agreement with VASP.", "The gap in r²SCAN+rVV10 is usually too narrow, but the 4f levels that are left out, above all Pr's and Tb's, can really lie inside a wide gap, and make the real one narrower still."], "caution": "Some of these results are doubtful; see the notes after them.", "values": {"sites": {"K": {"Vzz_1e21_V_per_m2": 0.87, "asymmetry": 0.37, "Vzz_axis": "at 56° to its shortest bond (to Se)", "isotope": "39K", "quadrupole_coupling_size_MHz": 1.27, "highest_NQR_line_MHz": 0.648}, "Dy": {"Vzz_1e21_V_per_m2": null}, "Si": {"Vzz_1e21_V_per_m2": -0.82, "asymmetry": 0.7}, "Se1": {"Vzz_1e21_V_per_m2": 22.3, "asymmetry": 0.33}, "Se2": {"Vzz_1e21_V_per_m2": 25.7, "asymmetry": 0.29}, "Se3": {"Vzz_1e21_V_per_m2": 21.6, "asymmetry": 0.16}, "Se4": {"Vzz_1e21_V_per_m2": 23.0, "asymmetry": 0.09}}}, "structure": {"cell": {"a": 6.618, "b": 6.898, "c": 8.794, "beta": 108.01}, "sites": [["K", "2a", 0.2457, 0, 0.4385], ["Dy", "2a", 0.2687, 0.0113, 0.9483], ["Si", "2a", 0.2818, 0.4748, 0.1776], ["Se", "2a", 0.0735, 0.4177, 0.9239], ["Se", "2a", 0.0838, 0.4741, 0.3433], ["Se", "2a", 0.468, 0.7372, 0.7739], ["Se", "2a", 0.4868, 0.7457, 0.2092]], "relaxed_in": "r²SCAN+rVV10", "starting_structure": "a guess, made by putting other elements into another crystal's structure, and relaxing or resizing it with learned potentials"}, "ground_state": {"method": "r²SCAN+rVV10", "program": "our DFT code", "energy_above_hull_meV_per_atom": 0, "magnetic_order_without_4f_moments": "none"}, "notes_on_the_results": {"notes": ["In 10²¹ V/m², Vzz comes out as −7.05 (asymmetry 0.87) at Dy. That isn't given as a value, since the 4f electrons are frozen as a round shell, which leaves out their own gradient.", "Where the asymmetry is near 1, Vzz's sign and axis say little."]}, "run_times": {"this_property": ["Our DFT code, r²SCAN+rVV10 single point with electric field gradients (14 atoms, 96 k-points): 26 s on 16 vCPUs (Intel Xeon)."]}}